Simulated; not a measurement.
{"formula": "TaRuCu2", "space_group": "I4/mmm", "property": "orbital make-up of the electronic states", "method": {"name": "r²SCAN, with Löwdin's projections of the states", "program": "our DFT code", "known_error": "In our tests on 61 crystals, our DFT code and VASP agreed within 0.05 eV on a centre and 1 point on a share nine times in ten, but another choice of orbitals often changes a share by 10 to 60% of itself, and typically moves a centre by 0.1 eV, or by 0.3 for an early metal's d and 0.7 for a metal's p."}, "notes": ["Our DFT code projects the states on free atoms' orbitals, made orthogonal by Löwdin's method, and our own script averages over energy, so counts and shares are approximate.", "A shell's centre is the mean energy of the middle 80% of its filled states, over all its element's atoms, and its marks are the means around their 10% and 90% points. Its count includes its share of the bonds, so a formally empty shell has one too.", "Energies are from the Fermi level, and states are counted down to −12 eV, or −17 for Ta 5d. A shell may have gaps between its marks, so its centre is a mean and needn't be a level. Weight in a distant band can pull a mark far out, and the centre too.", "Densities of states are of both spins, and are converged to about 5%, except beside narrow peaks and in dips. Those at the Fermi level are averaged over about 0.1 eV, so beside a steep edge they take in its tail.", "The rest of the states lies in shells that aren't named, such as most elements' outer s, or in no orbital, as between the atoms. Most metals' empty p shells aren't projected on, so their neighbours' counts and shares take in part of that weight.", "These states are calculated without spin–orbit coupling, which would split Ta 5d."], "structure": {"cell": {"a": 3.636, "c": 8.185}, "sites": [["Ta", "2a", 0, 0, 0], ["Ru", "2b", 0, 0, 0.5], ["Cu", "4d", 0, 0.5, 0.25]], "relaxed_in": "r²SCAN", "starting_structure": "a calculated one from the Alexandria database"}, "values": {"filled_shells": {"Ta 5d": {"electrons_per_atom": 4.0, "centre_eV": -3.41, "lower_mark_eV": -5.7, "upper_mark_eV": -0.9}, "Ru 4d": {"electrons_per_atom": 7.5, "centre_eV": -2.9, "lower_mark_eV": -5.3, "upper_mark_eV": -1.0}, "Cu 3d": {"electrons_per_atom": 9.7, "centre_eV": -3.44, "lower_mark_eV": -4.7, "upper_mark_eV": -2.1}}, "states_at_the_fermi_level_per_eV_per_atom": 0.41, "mean_states_per_eV_per_atom_in_ranges_from_the_fermi_level": {"−1.5 to 0 eV": 0.67, "−0.3 to 0 eV": 0.43, "0 to 0.3 eV": 0.29, "0 to 1.5 eV": 0.48}, "shares_at_the_fermi_level_percent": {"Ta 5d": 36, "Ru 4d": 17, "Cu 3d": 15, "the rest": 31}, "states_at_the_fermi_level_per_eV_per_atom_of_its_element": {"Ta 5d": 0.61, "Ru 4d": 0.28, "Cu 3d": 0.13}}, "ground_state": {"method": "r²SCAN", "program": "our DFT code", "energy_above_hull_meV_per_atom": 100, "magnetic_order": "none"}, "notes_on_the_results": {"notes": ["Within 1.5 eV of the Fermi level the density of states, per eV and atom and averaged over about 0.1 eV, is highest (1.24) at −1.15 eV. Within 1.5 eV of the Fermi level it is lowest (0.24) at +0.25 eV."]}, "run_times": {"this_property": ["Our DFT code, r²SCAN single point with density of states (4 atoms, 11×11×11 k-mesh, 20×20×20 k-mesh for the density of states): 44 s on 4 vCPUs (Intel Xeon)."]}}